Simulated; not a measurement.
{"series": "Responses to fields and strains: Zn0.67Mg0.33O with n Be on cation sites, in a cell of 48 formula units, stress-free", "what_changes": "the number n", "about": "These values are gathered from the members' own records, and the series may have further members that aren't given here. A pair of members is compared in the methods that have both. The methods disagree on it if two put it in opposite orders, each by more than any stated margin, and it's otherwise too close to tell if one is within that margin. Signs are counted likewise. A percentage is null where the mean size is within the margin. Agreement between methods doesn't show that they're right.", "quantities": [{"quantity": "the wurtzite phase's static permittivity along c", "methods_and_checks": ["DFT, for one domain at 0 K, from structures that the learned potential PET-MAD proposed. Each functional has its own relaxations. Against measurements, the static permittivity of stress-free cells in r²SCAN+rVV10 had errors of +12 to +18% (2 values) in ZnO and its alloys."], "members": [{"member": "n = 0 (Zn32Mg16O48)", "r²SCAN+rVV10": 8.22, "r²SCAN": 8.32, "PBEsol": 9.02, "LDA": 8.49, "HSE06": 8.06}, {"member": "n = 2 (Zn30Mg16Be2O48)", "r²SCAN+rVV10": 8.23, "r²SCAN": 8.33, "PBEsol": 8.98, "LDA": 8.45, "HSE06": 8.11}, {"member": "n = 4 (Zn28Mg16Be4O48)", "r²SCAN+rVV10": 8.34, "r²SCAN": 8.44, "PBEsol": 9.04, "LDA": 8.52, "HSE06": 8.26}, {"member": "n = 8 (Zn24Mg16Be8O48)", "r²SCAN+rVV10": 8.53, "r²SCAN": 8.67, "PBEsol": 9.14, "LDA": 8.59, "HSE06": 8.62}], "agreement": {"margin": 0.05, "all methods": {"on_each_member's_sign": {"agree": 4, "disagree": 0}, "on_each_pair's_order": {"agree": 4, "disagree": 0, "too_close_to_tell": 2}}, "r²SCAN against r²SCAN+rVV10": {"on_each_member's_sign": {"agree": 4, "disagree": 0}, "on_each_pair's_order": {"agree": 5, "disagree": 0, "too_close_to_tell": 1}, "mean_difference": 0.11, "mean_absolute_difference_as_percent_of_the_mean_size": 1.3, "mean_absolute_difference_in_changes_between_members_as_percent_of_their_mean_size": 11.5}, "PBEsol against r²SCAN+rVV10": {"on_each_member's_sign": {"agree": 4, "disagree": 0}, "on_each_pair's_order": {"agree": 4, "disagree": 0, "too_close_to_tell": 2}, "mean_difference": 0.715, "mean_absolute_difference_as_percent_of_the_mean_size": 8.6, "mean_absolute_difference_in_changes_between_members_as_percent_of_their_mean_size": 59.6}, "LDA against r²SCAN+rVV10": {"on_each_member's_sign": {"agree": 4, "disagree": 0}, "on_each_pair's_order": {"agree": 4, "disagree": 0, "too_close_to_tell": 2}, "mean_difference": 0.182, "mean_absolute_difference_as_percent_of_the_mean_size": 2.2, "mean_absolute_difference_in_changes_between_members_as_percent_of_their_mean_size": 64.4}, "HSE06 against r²SCAN+rVV10": {"on_each_member's_sign": {"agree": 4, "disagree": 0}, "on_each_pair's_order": {"agree": 5, "disagree": 0, "too_close_to_tell": 1}, "mean_difference": -0.0675, "mean_absolute_difference_as_percent_of_the_mean_size": 1.4, "mean_absolute_difference_in_changes_between_members_as_percent_of_their_mean_size": 76.0}}}, {"quantity": "the wurtzite phase's e33, in C/m²", "methods_and_checks": ["DFT, for one domain at 0 K, from structures that the learned potential PET-MAD proposed. Each functional has its own relaxations. Against measurements, the constants e of stress-free cells in r²SCAN+rVV10 had errors of +9 to +43% (3 values) in ZnO and its alloys."], "members": [{"member": "n = 0 (Zn32Mg16O48)", "r²SCAN+rVV10": 1.45, "r²SCAN": 1.39, "PBEsol": 1.38, "LDA": 1.45, "HSE06": 1.31}, {"member": "n = 2 (Zn30Mg16Be2O48)", "r²SCAN+rVV10": 1.44, "r²SCAN": 1.38, "PBEsol": 1.37, "LDA": 1.44, "HSE06": 1.31}, {"member": "n = 4 (Zn28Mg16Be4O48)", "r²SCAN+rVV10": 1.48, "r²SCAN": 1.41, "PBEsol": 1.41, "LDA": 1.47, "HSE06": 1.34}, {"member": "n = 8 (Zn24Mg16Be8O48)", "r²SCAN+rVV10": 1.44, "r²SCAN": 1.37, "PBEsol": 1.38, "LDA": 1.46, "HSE06": 1.29}], "agreement": {"margin": 0.015, "all methods": {"on_each_member's_sign": {"agree": 4, "disagree": 0}, "on_each_pair's_order": {"agree": 2, "disagree": 1, "too_close_to_tell": 3}}, "r²SCAN against r²SCAN+rVV10": {"on_each_member's_sign": {"agree": 4, "disagree": 0}, "on_each_pair's_order": {"agree": 3, "disagree": 0, "too_close_to_tell": 3}, "mean_difference": -0.065, "mean_absolute_difference_as_percent_of_the_mean_size": 4.5, "mean_absolute_difference_in_changes_between_members_as_percent_of_their_mean_size": 30.8}, "PBEsol against r²SCAN+rVV10": {"on_each_member's_sign": {"agree": 4, "disagree": 0}, "on_each_pair's_order": {"agree": 3, "disagree": 0, "too_close_to_tell": 3}, "mean_difference": -0.0675, "mean_absolute_difference_as_percent_of_the_mean_size": 4.6, "mean_absolute_difference_in_changes_between_members_as_percent_of_their_mean_size": 23.1}, "LDA against r²SCAN+rVV10": {"on_each_member's_sign": {"agree": 4, "disagree": 0}, "on_each_pair's_order": {"agree": 2, "disagree": 0, "too_close_to_tell": 4}, "mean_difference": 0.0025, "mean_absolute_difference_as_percent_of_the_mean_size": 0.5, "mean_absolute_difference_in_changes_between_members_as_percent_of_their_mean_size": 69.2}, "HSE06 against r²SCAN+rVV10": {"on_each_member's_sign": {"agree": 4, "disagree": 0}, "on_each_pair's_order": {"agree": 3, "disagree": 0, "too_close_to_tell": 3}, "mean_difference": -0.14, "mean_absolute_difference_as_percent_of_the_mean_size": 9.6, "mean_absolute_difference_in_changes_between_members_as_percent_of_their_mean_size": 46.2}}}, {"quantity": "the wurtzite phase's d33 with its plane clamped, in pm/V", "methods_and_checks": ["DFT, for one domain at 0 K, from structures that the learned potential PET-MAD proposed. Each functional has its own relaxations. Against measurements, the constants d of stress-free cells in r²SCAN+rVV10 had errors of +71 to +122% (2 values) in ZnO and its alloys."], "members": [{"member": "n = 0 (Zn32Mg16O48)", "r²SCAN+rVV10": 7.35, "r²SCAN": 7.04, "PBEsol": 7.26, "LDA": 7.02, "HSE06": 6.65}, {"member": "n = 2 (Zn30Mg16Be2O48)", "r²SCAN+rVV10": 7.14, "r²SCAN": 6.85, "PBEsol": 7.05, "LDA": 6.82, "HSE06": 6.47}, {"member": "n = 4 (Zn28Mg16Be4O48)", "r²SCAN+rVV10": 7.29, "r²SCAN": 6.98, "PBEsol": 7.2, "LDA": 6.97, "HSE06": 6.61}, {"member": "n = 8 (Zn24Mg16Be8O48)", "r²SCAN+rVV10": 6.86, "r²SCAN": 6.52, "PBEsol": 6.79, "LDA": 6.64, "HSE06": 6.12}], "agreement": {"margin": 0.05, "all methods": {"on_each_member's_sign": {"agree": 4, "disagree": 0}, "on_each_pair's_order": {"agree": 5, "disagree": 0, "too_close_to_tell": 1}}, "r²SCAN against r²SCAN+rVV10": {"on_each_member's_sign": {"agree": 4, "disagree": 0}, "on_each_pair's_order": {"agree": 6, "disagree": 0}, "mean_difference": -0.312, "mean_absolute_difference_as_percent_of_the_mean_size": 4.4, "mean_absolute_difference_in_changes_between_members_as_percent_of_their_mean_size": 9.3}, "PBEsol against r²SCAN+rVV10": {"on_each_member's_sign": {"agree": 4, "disagree": 0}, "on_each_pair's_order": {"agree": 6, "disagree": 0}, "mean_difference": -0.085, "mean_absolute_difference_as_percent_of_the_mean_size": 1.2, "mean_absolute_difference_in_changes_between_members_as_percent_of_their_mean_size": 3.7}, "LDA against r²SCAN+rVV10": {"on_each_member's_sign": {"agree": 4, "disagree": 0}, "on_each_pair's_order": {"agree": 5, "disagree": 0, "too_close_to_tell": 1}, "mean_difference": -0.298, "mean_absolute_difference_as_percent_of_the_mean_size": 4.2, "mean_absolute_difference_in_changes_between_members_as_percent_of_their_mean_size": 20.4}, "HSE06 against r²SCAN+rVV10": {"on_each_member's_sign": {"agree": 4, "disagree": 0}, "on_each_pair's_order": {"agree": 5, "disagree": 0, "too_close_to_tell": 1}, "mean_difference": -0.697, "mean_absolute_difference_as_percent_of_the_mean_size": 9.7, "mean_absolute_difference_in_changes_between_members_as_percent_of_their_mean_size": 14.2}}}, {"quantity": "the wurtzite phase's thickness coupling kt², in %", "methods_and_checks": ["DFT, for one domain at 0 K, from structures that the learned potential PET-MAD proposed. Each functional has its own relaxations. This quantity wasn't checked against measurements in ZnO."], "members": [{"member": "n = 0 (Zn32Mg16O48)", "r²SCAN+rVV10": 12.8, "r²SCAN": 11.7, "PBEsol": 11.2, "LDA": 11.9, "HSE06": 10.9}, {"member": "n = 2 (Zn30Mg16Be2O48)", "r²SCAN+rVV10": 12.4, "r²SCAN": 11.4, "PBEsol": 10.9, "LDA": 11.6, "HSE06": 10.5}, {"member": "n = 4 (Zn28Mg16Be4O48)", "r²SCAN+rVV10": 12.7, "r²SCAN": 11.7, "PBEsol": 11.2, "LDA": 12.0, "HSE06": 10.8}, {"member": "n = 8 (Zn24Mg16Be8O48)", "r²SCAN+rVV10": 11.6, "r²SCAN": 10.4, "PBEsol": 10.4, "LDA": 11.3, "HSE06": 9.4}], "agreement": {"margin": 0.15, "all methods": {"on_each_member's_sign": {"agree": 4, "disagree": 0}, "on_each_pair's_order": {"agree": 5, "disagree": 0, "too_close_to_tell": 1}}, "r²SCAN against r²SCAN+rVV10": {"on_each_member's_sign": {"agree": 4, "disagree": 0}, "on_each_pair's_order": {"agree": 5, "disagree": 0, "too_close_to_tell": 1}, "mean_difference": -1.08, "mean_absolute_difference_as_percent_of_the_mean_size": 8.7, "mean_absolute_difference_in_changes_between_members_as_percent_of_their_mean_size": 17.9}, "PBEsol against r²SCAN+rVV10": {"on_each_member's_sign": {"agree": 4, "disagree": 0}, "on_each_pair's_order": {"agree": 5, "disagree": 0, "too_close_to_tell": 1}, "mean_difference": -1.45, "mean_absolute_difference_as_percent_of_the_mean_size": 11.7, "mean_absolute_difference_in_changes_between_members_as_percent_of_their_mean_size": 30.8}, "LDA against r²SCAN+rVV10": {"on_each_member's_sign": {"agree": 4, "disagree": 0}, "on_each_pair's_order": {"agree": 5, "disagree": 0, "too_close_to_tell": 1}, "mean_difference": -0.675, "mean_absolute_difference_as_percent_of_the_mean_size": 5.5, "mean_absolute_difference_in_changes_between_members_as_percent_of_their_mean_size": 48.7}, "HSE06 against r²SCAN+rVV10": {"on_each_member's_sign": {"agree": 4, "disagree": 0}, "on_each_pair's_order": {"agree": 5, "disagree": 0, "too_close_to_tell": 1}, "mean_difference": -1.97, "mean_absolute_difference_as_percent_of_the_mean_size": 16.0, "mean_absolute_difference_in_changes_between_members_as_percent_of_their_mean_size": 23.1}}}, {"quantity": "the wurtzite phase's C33, in GPa", "methods_and_checks": ["DFT, for one domain at 0 K, from structures that the learned potential PET-MAD proposed. Each functional has its own relaxations. Against measurements, the stiffness of stress-free cells in r²SCAN+rVV10 had errors of −19 to +14% (5 values) in ZnO and its alloys."], "members": [{"member": "n = 0 (Zn32Mg16O48)", "r²SCAN+rVV10": 197.0, "r²SCAN": 197.0, "PBEsol": 190.0, "LDA": 206.0, "HSE06": 198.0}, {"member": "n = 2 (Zn30Mg16Be2O48)", "r²SCAN+rVV10": 202.0, "r²SCAN": 201.0, "PBEsol": 194.0, "LDA": 211.0, "HSE06": 202.0}, {"member": "n = 4 (Zn28Mg16Be4O48)", "r²SCAN+rVV10": 202.0, "r²SCAN": 202.0, "PBEsol": 195.0, "LDA": 212.0, "HSE06": 203.0}, {"member": "n = 8 (Zn24Mg16Be8O48)", "r²SCAN+rVV10": 211.0, "r²SCAN": 210.0, "PBEsol": 203.0, "LDA": 220.0, "HSE06": 210.0}], "agreement": {"margin": 1.5, "all methods": {"on_each_member's_sign": {"agree": 4, "disagree": 0}, "on_each_pair's_order": {"agree": 5, "disagree": 0, "too_close_to_tell": 1}}, "r²SCAN against r²SCAN+rVV10": {"on_each_member's_sign": {"agree": 4, "disagree": 0}, "on_each_pair's_order": {"agree": 5, "disagree": 0, "too_close_to_tell": 1}, "mean_difference": -0.5, "mean_absolute_difference_as_percent_of_the_mean_size": 0.2, "mean_absolute_difference_in_changes_between_members_as_percent_of_their_mean_size": 9.5}, "PBEsol against r²SCAN+rVV10": {"on_each_member's_sign": {"agree": 4, "disagree": 0}, "on_each_pair's_order": {"agree": 5, "disagree": 0, "too_close_to_tell": 1}, "mean_difference": -7.5, "mean_absolute_difference_as_percent_of_the_mean_size": 3.7, "mean_absolute_difference_in_changes_between_members_as_percent_of_their_mean_size": 9.5}, "LDA against r²SCAN+rVV10": {"on_each_member's_sign": {"agree": 4, "disagree": 0}, "on_each_pair's_order": {"agree": 5, "disagree": 0, "too_close_to_tell": 1}, "mean_difference": 9.25, "mean_absolute_difference_as_percent_of_the_mean_size": 4.6, "mean_absolute_difference_in_changes_between_members_as_percent_of_their_mean_size": 7.1}, "HSE06 against r²SCAN+rVV10": {"on_each_member's_sign": {"agree": 4, "disagree": 0}, "on_each_pair's_order": {"agree": 5, "disagree": 0, "too_close_to_tell": 1}, "mean_difference": 0.25, "mean_absolute_difference_as_percent_of_the_mean_size": 0.4, "mean_absolute_difference_in_changes_between_members_as_percent_of_their_mean_size": 16.7}}}]}